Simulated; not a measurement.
{"formula": "PdV2Te6", "space_group": "C2/m", "property": "relaxed structure and formation energy", "method": {"name": "r²SCAN+rVV10", "program": "dft", "known_error": "On layered crystals in our tests, it missed measured formation enthalpies by 0.08 eV per atom and volumes by 1.9% on average. Its competing phases and elements may have used any of our builds. Put on one zero, their energies agreed within 0.13 meV per atom in nine of ten, but about one magnetic run in fifty ended in another state."}, "notes": ["A learned potential took the relaxation's first steps, and DFT finished it. No distortion of lower symmetry was looked for, except any that an order of spins or orbitals brings, so the crystal may be unstable against one.", "The values with spin–orbit coupling rest on a further run, with no atom moved and the spins started along c. All the others leave it out.", "The hull is built from a list of measured and predicted phases of these elements, in the same method. Most of those were relaxed by a learned potential and then loosely by DFT, which in a few left the potential's cell as it was.", "In our tests the cohesive energies of 22 transition metals missed by 0.4 eV per atom on average, and a compound carries its elements' errors in proportion.", "The states at the Fermi level are averaged over about 0.1 eV.", "A label such as Te1 counts that element's sites, in the structure's order.", "The formation energy is relative to fcc Pd (ferromagnetic in r²SCAN+rVV10, unlike the real metal; the moments lower that metal by about 10 meV per Pd atom), bcc V and trigonal Te.", "Our list of phases has no other structure of this formula, so none was compared."], "caution": "Some of these results are doubtful; see the notes after them.", "values": {"formation_energy_eV_per_atom": -0.324, "energy_above_hull_meV_per_atom": 156, "cohesive_energy_eV_per_atom": 3.58, "band_gap_eV": 0.0, "states_at_fermi_level_per_eV_per_atom": 0.27, "unenhanced_sommerfeld_coefficient_mJ_per_K2_per_mol_of_atoms": 0.64, "density_g_per_cm3": 7.06, "volume_Å3_per_atom": 25.45, "magnetic_order": "antiferromagnetic", "kind_of_order_is_decided_in_this_method": true, "net_moment_μB_per_formula_unit": 0.0, "formation_energy_with_spin_orbit_eV_per_atom": -0.319, "band_gap_with_spin_orbit_eV": 0.0, "states_at_fermi_level_with_spin_orbit_per_eV_per_atom": 0.28, "dimensions_of_bonding": 2, "is_polar": false, "nearest_neighbours_Å": {"Pd–Te": 2.61, "V–Te": 2.71}, "neighbours": {"Pd": "4 Te (2 at 2.61 and 2 at 2.63 Å) [PdTe₄ square, angles 87 to 93°]", "V": "7 Te (4 at 2.71, 2 at 2.75 and 1 at 2.85 Å)", "Te1": "1 Pd at 2.63 Å and 2 V at 2.71 Å", "Te2": "1 Pd at 2.61 Å, 2 V at 2.71 Å and 1 Te at 3.25 Å", "Te3": "3 V (2 at 2.75 and 1 at 2.85 Å) and 3 Te (1 at 3.25 and 2 at 3.34 Å)"}, "shortest_distances_of_other_pairs_Å": {"Pd–Pd": 3.44, "V–V": 3.44, "Pd–V": 3.45}, "lowest_mixture_of_other_formulas": [{"formula": "VTe2", "space_group": "Pa-3", "share_of_atoms": 0.667, "formation_energy_eV_per_atom": -0.547, "structure_is_by_analogy": true}, {"formula": "PdTe2", "space_group": "P-3m1", "share_of_atoms": 0.333, "formation_energy_eV_per_atom": -0.349, "structure_is_from": "the Materials Project"}], "energy_above_that_mixture_meV_per_atom": 156}, "structure": {"cell": {"a": 13.489, "b": 3.439, "c": 11.024, "beta": 116.4}, "sites": [["Pd", "2a", 0, 0, 0], ["V", "4i", 0.3272, 0, 0.7111], ["Te", "4i", 0.0036, 0, 0.2404], ["Te", "4i", 0.2156, 0, 0.1275], ["Te", "4i", 0.3354, 0, 0.4568]], "relaxed_in": "r²SCAN+rVV10", "before_relaxation": {"source": "a guess, made by putting other elements into a structure that a learned potential had relaxed, and scaling its cell", "space_group": "C2/m", "cell": {"a": 13.811, "b": 3.483, "c": 11.099, "beta": 119.17}, "sites": [["Pd", "2a", 0, 0, 0], ["V", "4i", 0.3292, 0, 0.716], ["Te", "4i", 0.0023, 0, 0.2321], ["Te", "4i", 0.2116, 0, 0.1242], ["Te", "4i", 0.3356, 0, 0.4628]]}}, "notes_on_the_results": {"notes": ["Through its 4 Te, Pd shares edges with 4 V. Through its 7 Te, V shares faces with 2 V, and edges with 2 Pd and 2 V.", "The strongest bonds, judged by their lengths, form layers, and the shortest contact between those is Te–Te at 3.75 Å.", "DFT often gives a metal weak moments that the real one lacks, so this one's may not be real.", "Its electrons could fill whole bands, but these overlap the next by at least 0.84 eV."]}, "run_times": {"relaxation_and_ground_state": ["The learned potential PET-OMat, first guess at the structure, which DFT may not use (9 atoms): 8 s on 4 vCPUs (Intel Xeon).", "r²SCAN+rVV10 single point, 3 runs (9 atoms): from 27 s (160 k-points, light settings) to 34 s (48 k-points, spin-polarised) on 4 vCPUs (Intel Xeon), summing to 95 s.", "r²SCAN+rVV10 single point, 10 runs (spin-polarised, light settings): from 14 s (9 atoms, 160 k-points) to 46 s (18 atoms, 80 k-points) on 16 vCPUs, summing to 4.2 min.", "r²SCAN+rVV10 relaxation, 7 runs (9 atoms): from 15 s (432 k-points, 2 steps) to 1.8 min (225 k-points, spin-polarised, 6 steps) on 16 vCPUs, summing to 5.9 min.", "r²SCAN+rVV10 single point with band energies (9 atoms, 432 k-points, bands at 277 k-points, spin-polarised): 60 s on 16 vCPUs (AMD EPYC).", "r²SCAN+rVV10 single point with density of states (9 atoms, 108 k-points, 864-point k-mesh for the density of states, spin-polarised): 36 s on 16 vCPUs (AMD EPYC).", "r²SCAN+rVV10+SOC single point with density of states (9 atoms, 108 k-points, 864-point k-mesh for the density of states): 96 s on 16 vCPUs (AMD EPYC).", "Together these used 3.7 vCPU-hours."]}}